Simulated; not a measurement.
{"formula": "Rb2MnBr4", "space_group": "I4/mmm", "property": "refractive index and optical absorption", "method": {"name": "r²SCAN+U+rVV10 by independent particles, moved to HSE06's gap, without excitons, local fields, phonons or spin–orbit coupling", "program": "dft", "known_error": "We have no test on magnets, and in our tests on 54 other crystals with direct gaps over 1.2 eV, it missed the refractive index measured below the gap by 3% on average."}, "notes": ["In a magnet one shift for all transitions is crude, and those within an ion's own shell, which colour many such crystals, are missing.", "The onsets share the error of HSE06's gap. We have no test on such salts of divalent manganese, and in our tests on ten ionic halides without moments, to which it gave 4 to 6 eV, HSE06 was 1.1 to 2.6 eV narrower than the measured band gap.", "The remaining notes are on the crystal's structure and ground state.", "In our tests on five chlorides and bromides, the gap in r²SCAN with a U was up to 1.5 eV too narrow.", "r²SCAN+U+rVV10 can choose the wrong magnetic order, or give one to a crystal that really has none."], "values": {"refractive_index_at_long_wavelengths": 1.75, "electronic_permittivity": 3.05, "refractive_index_at_589_nm": 1.78, "refractive_index_at_589_nm_by_polarisation": {"across c": 1.78, "along c": 1.77}, "birefringence_at_long_wavelengths": 0.008, "birefringence_at_589_nm": 0.01, "abbe_number": 31, "onset_of_direct_absorption_at_1_per_μm_eV": 5.1, "onset_above_band_gap_eV": 0.48, "onset_of_direct_absorption_at_10_per_μm_eV": 5.28, "direct_absorption_at_589_nm_per_μm": 0, "efficiency_of_an_ideal_solar_cell_0.5_μm_thick_by_direct_absorption_percent": 0.0}, "structure": {"cell": {"a": 5.307, "c": 16.857}, "sites": [["Rb", "4e", 0, 0, 0.3596], ["Mn", "2a", 0, 0, 0], ["Br", "4c", 0, 0.5, 0], ["Br", "4e", 0, 0, 0.1596]], "relaxed_in": "r²SCAN+U+rVV10 (U = 1.7 eV on Mn)", "starting_structure": "a calculated one from the Materials Project"}, "ground_state": {"method": "r²SCAN+U+rVV10", "program": "dft", "energy_above_hull_meV_per_atom": 10, "magnetic_order": "antiferromagnetic"}, "notes_on_the_results": {"notes": ["Every transition is moved up by 0.75 eV, which makes the least direct gap 4.98 eV, as in HSE06. The band gap in HSE06 is 4.62 eV, and without phonons nothing is absorbed between the two.", "The transition across r²SCAN+U+rVV10's least direct gap is forbidden or nearly so: its Kane energy 2|p|²/m is under 0.01 eV. The first transition at that point whose mean Kane energy is 1 eV or more lies 1.71 eV higher.", "The polarisations' onsets lie close together: their spread, from where one reaches 1 per μm to where all do, is 0.04 eV.", "Up to 12 eV, the mean ε₂, smoothed, has peaks of 2.5 at 5.7 eV, 3.5 at 8.2 eV and 4.3 at 9.7 eV."]}, "run_times": {"this_property": ["HSE06 single point with band energies (14 atoms, 3×3×3 k-mesh, bands at 7 k-points, spin-polarised): 39 s on 16 vCPUs (AMD EPYC).", "r²SCAN+U+rVV10 single point with independent-particle optics, 2 runs (14 atoms, 90 k-points, spin-polarised): 23 s (1 k-point for the optics, 49 empty bands) and 8.2 min (92 empty bands) on 16 vCPUs (AMD EPYC).", "Together these used 2.5 vCPU-hours."]}}